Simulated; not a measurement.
{"formula": "Ti6FeGe2", "space_group": "P-62m", "property": "magnetic ground state among collinear orders", "method": {"name": "r²SCAN", "program": "dft", "known_error": "On metals with no moment on V to Ni or in an f shell in our tests, it told rightly whether a magnet has a net moment or is an antiferromagnet in 4 of 7, gave moments to 7 of 18 that have no magnetic order, and made weak magnets' moments several times too large. Its competing phases and elements may have used any of our builds. Put on one zero, their energies agreed within 0.13 meV per atom in nine of ten, but about one magnetic run in fifty ended in another state."}, "notes": ["The moments are spins alone, and a site's is that within a sphere whose radius is about 0.4 of its atom's shortest bond.", "A label such as Ti1 counts that element's sites, in the structure's order.", "r²SCAN puts the magnetic metals Cr, Fe and Co too low in energy beside many of their compounds, so one that has been made can seem unstable, most of all where that element is among its competing phases.", "Plain r²SCAN's moments in the antiferromagnetic metals that we tested were about right where the measured ones are large, but 1 to 2 μB too high where those are about 2 μB or less. Plain r²SCAN also gives moments, small or large, to many metals that have no magnetic order."], "caution": "Some of these results are doubtful; see the notes after them.", "values": {"magnetic_order": "antiferromagnetic", "kind_of_order_is_decided_in_this_method": true, "net_moment_μB_per_formula_unit": 0.0, "site_moments_μB": {"Ti1": [0.51, -0.51, 0.32, -0.32], "Fe": [0.11, -0.11]}, "list_of_orders": [{"order": "the ground state's order (spins opposed in all of the Ti1–Ti1 pairs at 3.15 Å)", "energy_meV_per_magnetic_atom": -5.0}, {"order": "parallel spins (no moment on Ti and 1.0 μB on Fe)", "energy_meV_per_magnetic_atom": 0}, {"order": "spins opposed in 2/3 of the Fe–Fe pairs at 7.18 Å (no moment on Ti and 0.9 μB on Fe)", "energy_meV_per_magnetic_atom": 0.3}]}, "structure": {"cell": {"a": 7.203, "c": 3.13}, "sites": [["Ti", "3f", 0.4001, 0, 0], ["Ti", "3g", 0.7497, 0, 0.5], ["Fe", "1a", 0, 0, 0], ["Ge", "2d", "1/3", "2/3", 0.5]], "relaxed_in": "r²SCAN", "starting_structure": "a guess, made by putting other elements into a known structure and scaling its cell"}, "ground_state": {"method": "r²SCAN", "program": "dft", "energy_above_hull_meV_per_atom": 47}, "notes_on_the_results": {"notes": ["By their coarse meshes of k-points, the list's energies can be several meV off.", "Spins are opposed in all of the Ti1–Ti1 pairs at 3.13 Å and in 2/3 at 3.81 Å. DFT often gives a metal weak moments that the real one lacks, so this one's may not be real.", "This is the lowest state found from 11 collinear starts. The list's distances and energies, per magnetic atom, are from rougher runs with fewer k-points, on the structure relaxed from parallel spins. With the two compared states relaxed and with the full k-points, this state lies 5.7 meV per magnetic atom below parallel spins. The list leaves out the state without moments, which lies at +4.8. The atoms that count as magnetic here are half of the Ti."]}}